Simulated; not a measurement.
{"formula": "RbNaZn2P2", "space_group": "P-3m1", "property": "point defect", "of": {"defect": "C on P's site"}, "method": {"name": "DD-RSH-CAM supercell at one k-point, with the atoms held where r²SCAN left them after a search in PBEsol, and corrected for its size", "program": "VASP 6.6.1, with our DFT code for the band gap and the permittivities, and pydefect 0.10.1 for the correction", "known_error": "Four deep acceptors' levels were 0.4 to 1.2 eV deeper than measured."}, "notes": ["Charges from +1 to −1 were calculated, in a supercell of 54 atoms whose images lie 11.9 Å apart. There, at one mean-value k-point, away from Γ, VASP relaxed nine defect structures with PBEsol, and then, with r²SCAN, the best at each charge that the defect held. A relaxation stops, often at its first step in the second functional, once it is predicted to gain under 4 meV more in the first or 8 meV in the second, and that gain is counted. One that runs out of steps may have up to 50 meV left. The size correction (after Kumagai and Oba) uses a static permittivity of 8.8 to 13.1 by axis.", "VASP then ran DD-RSH-CAM on four of the defect's structures and on the perfect cell, with the atoms held. Those are the states that were stable in r²SCAN or might become so, and the hybrid hasn't tested any other charge. The valence-band top is the perfect cell's highest level, moved by r²SCAN's step from its k-point to the true top, and the gap of 1.8 eV is DD-RSH-CAM's by our DFT code. DD-RSH-CAM's share of exact exchange falls from 100% at short range to 14% at long range, which is the inverse of the crystal's electronic permittivity, and is half way between at 0.4 Å.", "Only the nearest neighbours are listed, so longer bonds may be left out.", "The remaining notes are on the crystal's structure and ground state.", "The gap in r²SCAN is typically 20 to 30% too narrow, by our tests."], "values": {"host_band_gap_eV": 1.82, "stable_charges": [0, -1], "transition_levels": [{"charges": "0/-1", "above_valence_band_eV": 0.68, "below_conduction_band_eV": 1.14}]}, "structure": {"cell": {"a": 4.046, "c": 9.678}, "sites": [["Rb", "1a", 0, 0, 0], ["Na", "1b", 0, 0, 0.5], ["Zn", "2d", "1/3", "2/3", 0.2854], ["P", "2d", "1/3", "2/3", 0.7206]], "relaxed_in": "r²SCAN", "starting_structure": "a calculated one from the Open Quantum Materials Database"}, "ground_state": {"method": "r²SCAN", "program": "our DFT code", "energy_above_hull_meV_per_atom": 0, "magnetic_order": "none"}, "notes_on_the_results": {"notes": ["As the Fermi level rises through the gap, the defect's charge goes from 0 to −1. (0/−1) lies 0.68 eV above the valence-band top and 1.14 eV below the conduction-band bottom. No positive state was found to be stable in the gap (though the crossing (+1/0) lies only 0.13 eV inside the valence band).", "Counting from the valence-band top, the study from r²SCAN's energies, in HSE06's gap of 1.6 eV, has (0/−1) at 0.39 eV. That puts (0/−1) 1.22 eV below HSE06's conduction-band bottom.", "At a charge of −1, it has 3 Zn at 1.99 Å and 3 Na at 3.07 to 3.11 Å, where P had 3 Zn at 2.34 Å and 3 Na at 3.16 Å. At a charge of 0, with one unpaired electron and 77% of the atoms' spin on one C, it has 3 Zn at 2.07 Å and 3 Na at 3.17 Å, where P had 3 Zn at 2.34 Å and 3 Na at 3.16 Å."]}, "run_times": {"this_property": ["Our DFT code, r²SCAN DFPT permittivity and Born charges with their ground state (6 atoms, 243 k-points, 576-point k-mesh for the density and further k-points of its own for the field's response): 46 s on 16 vCPUs (Intel Xeon).", "Our DFT code, RPA@r²SCAN dielectric matrix at one q-point with its ground state (6 atoms, 4 k-points, 1,232 empty bands, 150 eV screening cutoff): 7 s on 16 vCPUs (Intel Xeon).", "Our DFT code, DD-RSH-CAM single point (6 atoms, 144 k-points): 35 s on 16 vCPUs (Intel Xeon).", "Our DFT code, DD-RSH-CAM's screened stand-in single point with band energies (6 atoms, 144 k-points, bands at 4 k-points): 80 s on 16 vCPUs (Intel Xeon).", "Our DFT code, r²SCAN single point (6 atoms, 72 k-points): 6 s on 4 vCPUs (Intel Xeon).", "Our DFT code, HSE06 single point with band energies (6 atoms, 144 k-points, bands at 4 k-points): 75 s on 16 vCPUs (Intel Xeon).", "Our DFT code, r²SCAN single point with band energies (6 atoms, 144 k-points, bands at 4 k-points): 6 s on 4 vCPUs (Intel Xeon).", "Our DFT code, r²SCAN DFPT Γ-point phonons, permittivity and Born charges with their ground state (6 atoms, 243 k-points, 576-point k-mesh for the density and further k-points of its own for the field's response): 56 s on 16 vCPUs (Intel Xeon).", "pydefect, finite-size charge corrections, 17 runs: 1 to 4 s each on 4 vCPUs (AMD EPYC), summing to 44 s.", "Its runs, timed or not, include those on the perfect crystal, and the semilocal search for the defect's structures."]}}